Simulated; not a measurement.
{"formula": "Ni2CuAl2", "space_group": "C2/c", "property": "optical response and colour of a metal", "method": {"name": "r²SCAN", "program": "dft", "known_error": "In our tests on 21 metals, its reflectance near 633 nm missed the measured one by 4 percentage points in the median, but by 19 to 28 in copper, TiN and AuAl₂, and in an earlier test by 38 in VN."}, "notes": ["The spectrum is that of independent particles, without local fields or spin–orbit coupling. The free electrons' damping isn't calculated, but taken as 0.1 eV. The transitions between bands are smeared by 0.1 eV, and their lifetimes, which would smooth peaks and dips, are left out.", "A reflectance is a flat surface's at normal incidence, and the colour is that of its mirror reflection in daylight. They and ε are means over polarisations. The film is free-standing and has that mean ε, and the sunlight is AM1.5G. The sphere is far smaller than the wavelength, and a value for a range is a mean over photon energy. The dip is the lowest clear local minimum from 390 to 750 nm, and its place is only rough.", "r²SCAN puts the filled d bands of Cu too high, so any transitions from them begin too low, in a true metal by some tenths of an eV.", "The lowest plasmon is taken as the first energy at which ε₁ rises through zero with an ε₂ under 2, or under 5 if that zero is sharp. The strongest peak of energy loss can lie far higher. Over 8 eV ε₁ often grazes zero, so the plasmon can be many eV wide, and another zero could have counted. Its energy hasn't been tested against measurement."], "values": {"unscreened_plasma_energy_of_free_electrons_eV": 4.37, "least_unscreened_plasma_energy_over_polarisations_eV": 3.7, "polarisation_of_plasmon_and_onset": "in the direction in which the crystal conducts best", "lowest_plasmon_eV": 17.62, "interband_onset_eV": null, "reflectance_percent": {"450 nm": 40, "550 nm": 51, "633 nm": 58, "650 nm": 60}, "permittivity_at_633_nm": {"ε1": -5.9, "ε2": 15}, "dip_in_reflectance": {"wavelength_nm": 440, "reflectance_percent": 40}, "interband_ε2": {"0.5 eV": 56, "0.75 eV": 54, "1 eV": 45, "1.25 eV": 33, "1.5 eV": 24, "2 eV": 14, "3 eV": 13, "5 eV": 10}, "plasmonic_quality_−ε1/ε2_at_633_nm": 0.4, "colour_CIELAB": {"L*": 77, "a*": 4, "b*": 11, "C*": 12}, "sunlight_absorbed_by_an_opaque_piece_percent": 39, "daylight_through_a_10_nm_film_percent": 35, "width_of_hyperbolic_range_eV": 0.0, "absorption_of_a_small_sphere_in_water_um2_per_um3": {"400 to 700 nm": 19, "700 to 1350 nm": 4.6}, "mean_interband_ε2_from_800_to_2500_nm": 41}, "structure": {"cell": {"a": 8.739, "b": 4.474, "c": 6.535, "beta": 111.87}, "sites": [["Ni", "8f", 0.1083, 0.1532, 0.4576], ["Cu", "4e", 0, 0.6839, 0.25], ["Al", "8f", 0.1815, 0.3435, 0.147]], "relaxed_in": "r²SCAN", "starting_structure": "a calculated one from the Alexandria database"}, "ground_state": {"method": "r²SCAN", "program": "dft", "energy_above_hull_meV_per_atom": 108, "magnetic_order": "none"}, "notes_on_the_results": {"notes": ["The free electrons' plasma energy is 4.37 eV (4.9 at 19° from c, 4.4 along b and 3.7 at 41° from a). The plasmon is given for light polarised in the direction in which the crystal conducts best. That polarisation's ε₁ first rises through zero at 2.47 eV, but with an ε₂ of 10 that is too damped to count as a plasmon. The lowest zero that is sharp, or has little loss, is the plasmon at 17.62 eV.", "Up to 8 eV, the mean ε₂ of the transitions between bands has a local peak of 14 at 3.2 eV. For light polarised in the direction in which the crystal conducts best, the ε₂ of the transitions between bands is already over 1 at 0.3 eV, the lowest energy that is looked at, so no onset is given. A clear window, in which it stays under 1 just above the plasmon, is looked for only where the plasmon lies under 5 eV.", "At 633 nm, depending on the polarisation, the reflectance runs from 56 to 61%, a contrast of 5 points.", "Between 0.5 and 5 eV, a small sphere of it in water absorbs with its most prominent peak at 2.44 eV, where its cross-section for each volume is 23 μm² per μm³ and ε is −1.5 + 9.1i for the polarisation that absorbs most. By 5 eV that cross-section has risen further, to 48. The sphere's plasmon needs ε₁ near −3.5 and a small ε₂.", "From 4.20 eV to 5.19 eV, ε₁ is negative for one polarisation and positive for another, and that is the widest of several such stretches. But to count as hyperbolic it has to be larger in size than ε₂ in both, and no such range is 0.05 eV wide. Within that stretch it comes nearest at 4.83 eV, where ε is −1.6 + 11i at 41° from a and 1.5 + 10i at 19° from c."]}, "run_times": {"this_property": ["r²SCAN single point with independent-particle optics (10 atoms, 540 k-points, 121 bands, k·p interpolation between the k-points): 74 s on 16 vCPUs (Intel Xeon)."]}}